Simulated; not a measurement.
{"formula": "Mo2Fe3Ni", "space_group": "P6_3/mmc", "property": "plasma frequency and Fermi velocity", "method": {"name": "r²SCAN", "program": "The DFT code and BoltzTraP2 26.3.1", "known_error": "In our tests on 28 metals, its plasma frequencies missed the measured ones by 13% in the median and were mostly too high, most of all in the magnets Fe and FeSn, at 1.7 and 2.6 times the measured."}, "notes": ["BoltzTraP2 interpolated the bands from 1764 irreducible k-points. The sums over the Fermi surface are at 300 K, without spin–orbit coupling. The plasma frequency is Drude's, unscreened. All electrons are taken to have one mean free path λ, which isn't calculated. Correlations that make electrons heavier are left out.", "These are the figures of the magnetic order that is given, and can change much with that order.", "The remaining notes are on the crystal's structure and ground state.", "r²SCAN puts the magnetic metals Cr, Fe and Co too low in energy beside many of their compounds, so one that has been made can seem unstable, most of all where that element is among its competing phases.", "r²SCAN can give a metal moments that are too large, or that the real one lacks, and can choose the wrong order."], "values": {"plasma_frequency_eV": 2.64, "rms_fermi_velocity_1e5_m_per_s": 1.78, "resistivity_times_mean_free_path_1e-16_ohm_m2": 13.7, "lowest_plasma_frequency_eV": 2.11, "highest_plasma_frequency_eV": 2.87, "resistivity_times_mean_free_path_along_best_axis_1e-16_ohm_m2": 12.0, "resistivity_times_mean_free_path_along_worst_axis_1e-16_ohm_m2": 19.3}, "structure": {"cell": {"a": 4.693, "c": 7.893}, "sites": [["Mo", "4f", "1/3", "2/3", 0.0591], ["Fe", "6h", 0.8306, 0.6612, 0.25], ["Ni", "2a", 0, 0, 0]], "relaxed_in": "r²SCAN", "starting_structure": "a calculated one from the Alexandria database"}, "ground_state": {"method": "r²SCAN", "program": "dft", "energy_above_hull_meV_per_atom": 150, "magnetic_order": "antiferromagnetic"}, "notes_on_the_results": {"notes": ["The plasma frequency is 2.87 eV in the ab plane and 2.11 along c, with a root mean square of 2.64. On their own k-mesh, these sums have 1.05 states per eV and atom at the Fermi level.", "The resistivity times λ is 12.0 × 10⁻¹⁶ Ω m² in the ab plane and 19.3 along c, with a harmonic mean of 13.7."]}, "run_times": {"this_property": ["r²SCAN single point with band energies, 13 runs (12 atoms, 847 k-points, spin-polarised): from 16 s (bands at 56 k-points) to 74 s (bands at 441 k-points) on 16 vCPUs (AMD EPYC), summing to 11 min.", "BoltzTraP2, band interpolation and Boltzmann transport, 5 runs (12 atoms, 18 bands): from 6 s (56 irreducible k-points) to 38 s (1,764 irreducible k-points) on 4 vCPUs (Intel Xeon), summing to 70 s.", "Together these used 3.1 vCPU-hours."]}}